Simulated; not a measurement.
{"formula": "MoSiP3O11", "space_group": "R-3c", "property": "electric field gradients and quadrupole couplings", "method": {"name": "r²SCAN+U (U = 2.7 eV on Mo)", "program": "dft", "known_error": "In our tests on 74 crystals, none a known magnet or with a U, 83 quadrupole couplings lay typically 10% from the measured ones, but small ones can be far off, and in four salts with nearly degenerate d orbitals Fe's Mössbauer splittings were mostly 1.6 to 3 times too large."}, "notes": ["The gradients are for atoms at rest. Vzz is the tensor's principal value of largest size. A coupling is the size of eQVzz/h, for the isotope's tabulated quadrupole moment Q (Stone, IAEA, INDC(NDS)-0833, 2021). A site's number counts its element's sites in the structure's order.", "The gradients are those of the magnetic state, whose order, uneven filling of the orbitals or slight distortion can give a site a gradient or an asymmetry that the structure's symmetry forbids. Where it makes a site's atoms differ, the largest is given. An NQR line leaves out the hyperfine field of that order, which would split it.", "The remaining notes are on the crystal's structure and ground state.", "The gap in r²SCAN+U may be too narrow, but a U on Mo or W can also open a gap in a crystal that is really a metal.", "r²SCAN+U can choose the wrong magnetic order, or give one to a crystal that really has none."], "caution": "Some of these results are doubtful; see the notes after them.", "values": {"sites": {"Mo": {"Vzz_1e21_V_per_m2": -1.41, "asymmetry": 0.0, "isotope": "95Mo", "quadrupole_coupling_size_MHz": 0.751, "highest_NQR_line_MHz": 0.225}, "Si": {"Vzz_1e21_V_per_m2": -0.073, "asymmetry": 0.0}, "P": {"Vzz_1e21_V_per_m2": -5.48, "asymmetry": 0.91}, "O1": {"Vzz_1e21_V_per_m2": 10.0, "asymmetry": 0.0, "Vzz_axis": "along c (towards a neighbouring Si)", "isotope": "17O", "quadrupole_coupling_size_MHz": 6.22, "highest_NQR_line_MHz": 1.87}, "O2": {"Vzz_1e21_V_per_m2": 13.7, "asymmetry": 0.48, "Vzz_axis": "along c", "isotope": "17O", "quadrupole_coupling_size_MHz": 8.51, "highest_NQR_line_MHz": 2.45}, "O3": {"Vzz_1e21_V_per_m2": 12.0, "asymmetry": 0.24, "Vzz_axis": "at right angles to c", "isotope": "17O", "quadrupole_coupling_size_MHz": 7.44, "highest_NQR_line_MHz": 2.21}, "O4": {"Vzz_1e21_V_per_m2": 9.91, "asymmetry": 0.22, "Vzz_axis": "towards a neighbouring P", "isotope": "17O", "quadrupole_coupling_size_MHz": 6.13, "highest_NQR_line_MHz": 1.82}, "O5": {"Vzz_1e21_V_per_m2": 9.43, "asymmetry": 0.23, "Vzz_axis": "towards a neighbouring P", "isotope": "17O", "quadrupole_coupling_size_MHz": 5.84, "highest_NQR_line_MHz": 1.73}}}, "structure": {"cell": {"a": 8.463, "c": 40.173}, "sites": [["Mo", "12c", 0, 0, 0.1593], ["Si", "12c", 0, 0, 0.0395], ["P", "36f", 0.0044, 0.3007, 0.214], ["O", "6b", 0, 0, 0], ["O", "18e", 0.218, 0, 0.25], ["O", "36f", 0.0438, 0.1983, 0.553], ["O", "36f", 0.0736, 0.2228, 0.8728], ["O", "36f", 0.0945, 0.2329, 0.1905]], "relaxed_in": "r²SCAN+U (U = 2.7 eV on Mo)", "starting_structure": "a measured one from the Crystallography Open Database"}, "ground_state": {"method": "r²SCAN+U", "program": "dft", "energy_above_hull_meV_per_atom": 0, "magnetic_order": "antiferromagnetic", "kind_of_order_is_decided_in_this_method": false}, "notes_on_the_results": {"notes": ["By Löwdin's projections, O1's p orbital along the axis of Vzz holds 1.60 electrons, and the two across it 1.83 each on average; O2's p orbital along the axis of Vzz holds 1.47 electrons, and the two across it 1.80 each on average; O3's p orbital along the axis of Vzz holds 1.52 electrons, and the two across it 1.81 each on average. These counts move charge from anions to cations, so they compare only between sites with like neighbours, and to about 0.03 electron. In our tests such counts followed large changes of a gradient, but not always those of about 10%.", "Where the asymmetry is near 1, Vzz's sign and axis say little.", "The remaining notes are on the crystal's structure and ground state.", "The magnetic order is undecided, since the lowest states are too close to rank with confidence.", "The gap depends on the order: in r²SCAN+U and on the same k-points, another state, with a net moment of 1.5 μB per formula unit, has a gap that is 0.11 eV narrower."]}, "run_times": {"this_property": ["r²SCAN+U single point with electric field gradients (64 atoms, 49 k-points, spin-polarised): 72 s on 16 vCPUs (AMD EPYC).", "r²SCAN+U single point (64 atoms, 49 k-points, spin-polarised): 95 s on 16 vCPUs (AMD EPYC).", "Together these used 45 vCPU-minutes."]}}